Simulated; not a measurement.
{"conductor": "Au (fcc)", "space_group": "Fm-3m (225)", "shape": "a free-standing (100) film", "atoms_in_the_bare_cut's_repeat": "Au2", "nominal_thickness_nm_at_r²SCAN's_lattice": 0.41, "series": ["The (100) films of Au (fcc)"], "about": "The ballistic conductance counts the channels that are open along the current, with the atoms at rest. It's the most that this perfect periodic structure could pass, with ideal contacts, and isn't a resistivity: a real line conducts far less once it's longer than a mean free path, and roughness can scatter its surface's states most.", "method": "Plane-wave PAW DFT in VASP, in r²SCAN, PBEsol, RPBE and PBEsol+SOC, at 450 eV, with the datasets Au, about 15 Å of vacuum and no dipole correction. The structure is r²SCAN's, and in PBEsol and RPBE it's scaled evenly to that method's own bulk volume, without being relaxed again. PBEsol+SOC adds spin–orbit coupling to PBEsol's converged potential, without further self-consistency. The self-consistent run, which gives the work function, has a Gaussian smearing of 0.06 eV, and k-points that span 160 Å or more. In its fixed potential we took the bands and their slopes at 277 k-points in r²SCAN, on a mesh that is 2 times as fine near the Fermi level. Our own script then continued each level linearly across its cell of that mesh, found the chemical potential at 300 K, and averaged the number of open channels over the electrons' energies. The bulk's values are calculated likewise, along the same direction. The nominal thickness is that of a layer that holds the conductor's atoms at the bulk's mean volume for an atom. The excess energy is at 0 K, over as much of the bulk crystal as its atoms make. 1 fΩ m² is 10⁻¹⁵ Ω m², and one quantum is 77.5 µS.", "structure_found_by": "It's a flat cut through the crystal. It keeps r²SCAN's bulk lattice along its plane, in the shortest repeat. PBEsol relaxed all its atoms, both as cut and from a shaken start with no symmetry. The shaken one ended no lower, to within 3 meV, so r²SCAN then relaxed the other. Longer repeats and other packings weren't searched, so it needn't be the lowest form, and a real film might reconstruct or break up. r²SCAN's relaxation has 0.1 eV of smearing, and k-points that span 40 Å or more. With those it also tried a start with parallel moments and one with mixed signs. No moment of 0.1 μB stayed that lowers the cell by 3 meV, so the final runs start with no spin.", "tests": "Our sums gave free electrons' exact conductance within 1% in one, two and three dimensions, but they can miscount at a node or a small gap, usually upwards, unless the mesh there is very fine. Several metals' bulk conductances are within about 1% of those that a second code, our DFT code, gave by another method, and CoSi's and CuAl2's within 3%. A finer mesh moved most tested bulks' by at most about 1%. In seven films, of Cu, Ru, Mo, NiAl, MoP, CoSi and NbAs, a cutoff of 600 eV, 5 Å more vacuum, denser k-points or a finer mesh for the bands moved r²SCAN's conductance by at most 1.1%, its excess energy by 0.4% and its work function by 0.03 eV (0.7%). ", "lab_check": "The conductance hasn't been checked against measurements. The work functions missed our check, on 24 clean faces of ten elements, in films of 1.5 nm or more, against Derry, Kern and Worth's recommended values (as arXiv:1902.07811 quotes them). On average r²SCAN's were 0.28 eV (5.9%) off, PBEsol's 0.20 eV (4.2%) and RPBE's 0.41 eV (8.7%), mostly too low, where our mark was 5%. Their changes between faces were 38 to 43% off, against a mark of 35%, though about 89% had the right sign.", "results": {"r²SCAN": {"ballistic_conductance_along": {"[011]": {"in_quanta_of_2e2_over_h_per_nm_of_width": 5.28, "per_area_of_the_cross_section_per_fOhm_m2": 0.991, "the_bulk's_per_fOhm_m2": 0.902, "over_the_bulk's": 1.1, "quanta_with_the_chemical_potential_shifted_by_eV": {"-0.2": 5.07, "-0.1": 5.18, "+0.1": 5.37, "+0.2": 5.47}, "conductivity_over_the_bulk's_if_all_states_had_one_lifetime": 1.12}, "[001]": {"in_quanta_of_2e2_over_h_per_nm_of_width": 5.45, "per_area_of_the_cross_section_per_fOhm_m2": 1.02, "the_bulk's_per_fOhm_m2": 0.867, "over_the_bulk's": 1.18, "quanta_with_the_chemical_potential_shifted_by_eV": {"-0.2": 5.24, "-0.1": 5.35, "+0.1": 5.55, "+0.2": 5.65}, "conductivity_over_the_bulk's_if_all_states_had_one_lifetime": 1.12}}, "density_of_states_at_the_chemical_potential_per_eV_and_atom_of_the_conductor": 0.319, "the_bulk's_density_of_states": 0.27, "work_function_eV": 5.34, "excess_energy_eV_per_atom": 0.582, "excess_energy_per_nominal_surface_J_m2": 1.1}, "PBEsol": {"lengths_scaled_by": 0.9891, "ballistic_conductance_along": {"[011]": {"in_quanta_of_2e2_over_h_per_nm_of_width": 5.36, "per_area_of_the_cross_section_per_fOhm_m2": 1.02, "the_bulk's_per_fOhm_m2": 0.918, "over_the_bulk's": 1.11, "quanta_with_the_chemical_potential_shifted_by_eV": {"-0.2": 5.14, "-0.1": 5.26, "+0.1": 5.46, "+0.2": 5.57}, "conductivity_over_the_bulk's_if_all_states_had_one_lifetime": 1.14}, "[001]": {"in_quanta_of_2e2_over_h_per_nm_of_width": 5.51, "per_area_of_the_cross_section_per_fOhm_m2": 1.05, "the_bulk's_per_fOhm_m2": 0.883, "over_the_bulk's": 1.18, "quanta_with_the_chemical_potential_shifted_by_eV": {"-0.2": 5.29, "-0.1": 5.41, "+0.1": 5.61, "+0.2": 5.72}, "conductivity_over_the_bulk's_if_all_states_had_one_lifetime": 1.14}}, "density_of_states_at_the_chemical_potential_per_eV_and_atom_of_the_conductor": 0.331, "the_bulk's_density_of_states": 0.284, "work_function_eV": 5.42, "excess_energy_eV_per_atom": 0.639, "excess_energy_per_nominal_surface_J_m2": 1.23}, "RPBE": {"lengths_scaled_by": 1.0173, "ballistic_conductance_along": {"[011]": {"in_quanta_of_2e2_over_h_per_nm_of_width": 5.18, "per_area_of_the_cross_section_per_fOhm_m2": 0.956, "the_bulk's_per_fOhm_m2": 0.873, "over_the_bulk's": 1.1, "quanta_with_the_chemical_potential_shifted_by_eV": {"-0.2": 4.96, "-0.1": 5.07, "+0.1": 5.28, "+0.2": 5.39}, "conductivity_over_the_bulk's_if_all_states_had_one_lifetime": 1.12}, "[001]": {"in_quanta_of_2e2_over_h_per_nm_of_width": 5.35, "per_area_of_the_cross_section_per_fOhm_m2": 0.987, "the_bulk's_per_fOhm_m2": 0.839, "over_the_bulk's": 1.18, "quanta_with_the_chemical_potential_shifted_by_eV": {"-0.2": 5.13, "-0.1": 5.24, "+0.1": 5.46, "+0.2": 5.57}, "conductivity_over_the_bulk's_if_all_states_had_one_lifetime": 1.12}}, "density_of_states_at_the_chemical_potential_per_eV_and_atom_of_the_conductor": 0.35, "the_bulk's_density_of_states": 0.295, "work_function_eV": 5.13, "excess_energy_eV_per_atom": 0.387, "excess_energy_per_nominal_surface_J_m2": 0.7}, "PBEsol+SOC": {"lengths_scaled_by": 0.9891, "ballistic_conductance_along": {"[011]": {"in_quanta_of_2e2_over_h_per_nm_of_width": 5.37, "per_area_of_the_cross_section_per_fOhm_m2": 1.02, "the_bulk's_per_fOhm_m2": 0.917, "over_the_bulk's": 1.11, "quanta_with_the_chemical_potential_shifted_by_eV": {"-0.2": 5.14, "-0.1": 5.26, "+0.1": 5.48, "+0.2": 5.59}, "conductivity_over_the_bulk's_if_all_states_had_one_lifetime": 1.15}, "[001]": {"in_quanta_of_2e2_over_h_per_nm_of_width": 5.52, "per_area_of_the_cross_section_per_fOhm_m2": 1.05, "the_bulk's_per_fOhm_m2": 0.883, "over_the_bulk's": 1.19, "quanta_with_the_chemical_potential_shifted_by_eV": {"-0.2": 5.29, "-0.1": 5.41, "+0.1": 5.63, "+0.2": 5.74}, "conductivity_over_the_bulk's_if_all_states_had_one_lifetime": 1.15}}, "density_of_states_at_the_chemical_potential_per_eV_and_atom_of_the_conductor": 0.351, "the_bulk's_density_of_states": 0.3}}, "agreement_on_the_conductance_per_area": {"[011]": {"range_across_methods_as_percent_of_their_mean": 6, "it_is": "above the bulk's in every method"}, "[001]": {"range_across_methods_as_percent_of_their_mean": 6, "it_is": "above the bulk's in every method"}}, "inside_the_film": {"about": "In r²SCAN. The shares of the conductance along [011] weigh each state by its projections on the atoms' spheres, which favour d orbitals.", "layers": 2, "spacings_of_the_top_layers_in_the_bulk_and_here_A": [[2.064, 2.013]], "percent_of_the_conductance_by_layer_from_the_top": [["Au", 50.0], ["Au", 50.0]]}, "structure_in_r²SCAN": {"repeat_A": [[2.9184, 0.0, 0.0], [0.0, 2.9184, 0.0]], "currents'_directions": {"[011]": [1.0, 0.0, 0.0], "[001]": [0.707, 0.707, 0.0]}, "atoms_A": [["Au", 1.459, 1.459, 7.544], ["Au", 0.0, 0.0, 9.556]]}, "run_times": ["r²SCAN relaxation of a bulk crystal, in VASP, 2 runs (1 atoms): 11 to 29 s each on 16 vCPUs (AMD EPYC, Intel Xeon).", "r²SCAN bands of a bulk crystal, in VASP (1 atoms): 140 s on 16 vCPUs (AMD EPYC).", "PBEsol relaxation of a bulk crystal, in VASP, 2 runs (1 atoms): 5 to 12 s each on 16 vCPUs (AMD EPYC).", "PBEsol bands of a bulk crystal, in VASP (1 atoms): 50 s on 16 vCPUs (AMD EPYC).", "RPBE relaxation of a bulk crystal, in VASP, 2 runs (1 atoms): 8 to 11 s each on 16 vCPUs (AMD EPYC).", "RPBE bands of a bulk crystal, in VASP (1 atoms): 76 s on 16 vCPUs (Intel Xeon).", "PBEsol bands with spin–orbit coupling of a bulk crystal, in VASP (1 atoms): 169 s on 16 vCPUs (Intel Xeon).", "PBEsol relaxation of a film, in VASP, 2 runs (2 atoms): 22 to 57 s each on 16 vCPUs (AMD EPYC).", "r²SCAN relaxation of a film, in VASP (2 atoms): 84 s on 16 vCPUs (Intel Xeon).", "r²SCAN single point of a film, in VASP, 2 runs (2 atoms): 55 to 59 s each on 16 vCPUs (AMD EPYC, Intel Xeon).", "r²SCAN bands of a film, in VASP (2 atoms): 251 s on 16 vCPUs (AMD EPYC).", "r²SCAN single point of a bulk crystal, in VASP (1 atoms): 769 s on 16 vCPUs (AMD EPYC).", "PBEsol bands of a film, in VASP (2 atoms): 137 s on 16 vCPUs (AMD EPYC).", "PBEsol single point of a bulk crystal, in VASP (1 atoms): 156 s on 16 vCPUs (Intel Xeon).", "RPBE bands of a film, in VASP (2 atoms): 122 s on 16 vCPUs (AMD EPYC).", "RPBE single point of a bulk crystal, in VASP (1 atoms): 202 s on 16 vCPUs (AMD EPYC).", "PBEsol bands with spin–orbit coupling of a film, in VASP (2 atoms): 326 s on 16 vCPUs (AMD EPYC)."]}